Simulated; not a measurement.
{"formula": "La4Zr3O12", "space_group": "P1", "property": "point defect", "of": {"defect": "interstitial O"}, "method": {"name": "HSE06 supercell at one k-point, with the atoms held where r²SCAN left them after a search in PBEsol, and corrected for its size", "program": "VASP 6.6.1, with our DFT code for the band gap and the permittivities, and pydefect 0.10.1 for the correction"}, "notes": ["Charges from 0 to −2 were calculated, in a supercell of 57 atoms whose images lie 9.5 Å apart. There, at one mean-value k-point, away from Γ, VASP relaxed nine defect structures with PBEsol, and then, with r²SCAN, the best at each charge that the defect held. A relaxation stops, often at its first step in the second functional, once it is predicted to gain under 4 meV more in the first or 8 meV in the second, and that gain is counted. One that runs out of steps may have up to 50 meV left. The size correction (after Kumagai and Oba) uses a static permittivity of 22 to 30 by axis.", "Only its likeliest places were calculated, so a lower one may have been missed. Only the nearest neighbours are listed, so longer bonds may be left out.", "The remaining notes are on the crystal's structure and ground state.", "The gap in r²SCAN is typically 20 to 30% too narrow, by our tests."], "caution": "Some of these results are doubtful; see the notes after them.", "values": {"host_band_gap_eV": 5.47, "stable_charges": [0, -2], "further_charges_may_be_stable": true, "transition_levels": [{"charges": "0/-2", "above_valence_band_eV": 1.54, "below_conduction_band_eV": 3.93}]}, "structure": {"cell": {"a": 6.622, "b": 6.635, "c": 6.638, "alpha": 98.03, "beta": 98.81, "gamma": 100.44}, "sites": [["La", "1a", 0, 0, 0], ["La", "1a", 0.0981, 0.2662, 0.5671], ["La", "1a", 0.4024, 0.788, 0.7201], ["La", "1a", 0.5629, 0.0938, 0.2636], ["Zr", "1a", 0.3245, 0.5352, 0.1561], ["Zr", "1a", 0.7177, 0.4068, 0.8758], ["Zr", "1a", 0.8445, 0.7008, 0.4631], ["O", "1a", 0.023, 0.3791, 0.9584], ["O", "1a", 0.1016, 0.9446, 0.6737], ["O", "1a", 0.1052, 0.5824, 0.4159], ["O", "1a", 0.275, 0.2513, 0.2676], ["O", "1a", 0.2855, 0.81, 0.0546], ["O", "1a", 0.3974, 0.4544, 0.8392], ["O", "1a", 0.5244, 0.7588, 0.4076], ["O", "1a", 0.6384, 0.0971, 0.9184], ["O", "1a", 0.663, 0.4872, 0.1846], ["O", "1a", 0.7522, 0.3183, 0.5696], ["O", "1a", 0.7701, 0.6994, 0.7692], ["O", "1a", 0.8801, 0.9529, 0.3097]], "relaxed_in": "r²SCAN", "starting_structure": "a guess, made by putting other elements into another crystal's structure, and relaxing or resizing it with learned potentials"}, "ground_state": {"method": "r²SCAN", "program": "our DFT code", "energy_above_hull_meV_per_atom": 65, "magnetic_order": "none"}, "notes_on_the_results": {"notes": ["VASP then ran HSE06 on four of the defect's structures and on the perfect cell, with the atoms held. Those are the states that were stable in r²SCAN or might become so, and the hybrid hasn't tested any other charge. The valence-band top is the perfect cell's highest level, moved by r²SCAN's step from its k-point to the true top, and the gap of 5.5 eV is HSE06's by our DFT code.", "As the Fermi level rises through the gap, the defect's charge goes from 0 to −2. (0/−2) lies 1.54 eV above the valence-band top and 3.93 eV below the conduction-band bottom. It takes more than one electron at once (negative U), and there the charge −1 lies 0.32 eV higher. No positive state was found to be stable in the gap.", "Counting from the valence-band top, the study from r²SCAN's energies, in the same gap, has (0/−2) at 1.43 eV.", "At a charge of −2, it has 1 Zr at 2.14 Å, 3 La at 2.37 to 2.43 Å and 2 O at 2.58 Å. At a charge of 0, it has 1 O at 1.48 Å.", "At a charge of 0, HSE06 leaves a force of 1.0 eV/Å, net of any in the perfect cell, on an atom, so that state might gain up to some tenths of an eV by relaxing.", "Much of the conduction-band bottom lies on La, whose 4f levels r²SCAN misplaces, so the defect's levels are less sure than usual. No run was made at a positive charge, since the search stops where PBEsol shows no level of the defect's own for more holes, so such a state isn't ruled out.", "HSE06 often makes so wide a gap too narrow, by a few tenths of an eV or, in the widest, by over 2 eV, so levels may lie further from one edge or both than is given, and one just inside the true gap may be missed.", "The remaining notes are on the crystal's structure and ground state.", "Another structure of this formula, one built by analogy with a form of Y₄Zr₃O₁₂, in space group P-1, lies 24 meV per atom below the crystal."], "on_the_method": {"known_error": "This sort of defect wasn't checked systematically, but donors' levels deeper than 0.1 eV were 0.3 eV from measured ones on average, and anion vacancies' 0.5 eV."}}, "run_times": {"this_property": ["Our DFT code, r²SCAN single point (19 atoms, 36 k-points): 22 s on 4 vCPUs (AMD EPYC).", "Our DFT code, HSE06 single point with band energies (19 atoms, 3×3×3 k-mesh, bands at 6 k-points): 2.9 min on 16 vCPUs (AMD EPYC).", "Our DFT code, r²SCAN single point with band energies (19 atoms, 75 k-points, bands at 4 k-points): 12 s on 16 vCPUs (AMD EPYC).", "Our DFT code, r²SCAN DFPT Γ-point phonons, permittivity and Born charges with their ground state (19 atoms, 36 k-points, further k-points of its own for the field's response): 81 s on 16 vCPUs (AMD EPYC).", "pydefect, finite-size charge corrections, 18 runs: 2 to 4 s each on 4 vCPUs, summing to 51 s.", "Its runs, timed or not, include those on the perfect crystal, and the semilocal search for the defect's structures."]}}